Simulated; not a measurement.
{"film": "amorphous InGaZnO₄ (cooled at 270 K/ps)", "defect": "one H in an oxygen vacancy", "method": "Plane-wave PAW DFT in VASP 6.6.1, with the potentials In_d, Ga_d_GW, Zn, O and H, at 450 eV, in a periodic amorphous cell of about 72 metal atoms, made self-consistent at the one k-point (¼, ¼, ¼). Each run begins with a rough one in PBEsol, which in a charged cell gives a BRMIX warning, as it starts from neutral atoms. Every run is a single point at a structure that r²SCAN relaxed in our DFT code, in a cell that a learned potential had quenched. A defect's structure is a minimum from a search about one site. It needn't be the lowest there, nor its charge the stable one. The cell has one defect for about 100 O, and a uniform background cancels any charge. Its O are matched to the perfect film's by the least movement, which also names any vacant site, and a distance from the defect is from the nearest of that site and its H. r²SCAN and LAK are meta-GGAs, and HSE06 is a screened hybrid. A shift is a core electron's binding energy, as XPS sees it, less its element's mean in the perfect cell. An initial-state shift has no hole, and is that of the depth of r²SCAN's 1s level, for the metals too. A shift with the hole comes from the cost in total energy of taking an electron from one atom's O 1s, In 3d, Ga 2p or Zn 2p shell and out of the cell, while the valence electrons relax, without spin, and the atoms and the other core electrons are held. That cost less the 1s level's depth is set against its mean over eight O, or two atoms of that metal, drawn at random from the perfect cell, and the difference is added to the initial-state shift. A defect's cell is aligned with the perfect one on the levels of the half of the atoms that lie furthest from the defect. The atoms described are any hydroxyl's O, the nearest metal to any H on metal and, where electrons are trapped, the nearby metal or pair of metals whose spheres gain most s electrons in r²SCAN. Beside an H, those must also match the metals that hold the electrons in our DFT code. If that leaves no O or no metal, the most changed one is added, which is that within 4 Å whose 1s level the defect moves most, up or down. In, Ga and Zn count as bonded to O within 2.65, 2.35 and 2.5 Å, and to H within 2.45, 2.2 and 2.25, and H to O within 1.3.", "film's_making": "The film is modelled by 8 cubic, periodic and stoichiometric cells of 168 atoms, with no surface and no hydrogen of their own. A learned potential cooled each from a melt, at 270 K/ps from 1,900 to 700 K, at no pressure. r²SCAN relaxed the cells to zero pressure, though a cube keeps a shear stress of about 1 GPa, and aged them: it put a vacancy (neutral, and +2) or a proton at each O, or a hydride beside each metal atom, relaxed, undid that and relaxed again, and kept any form that was over 0.04 eV lower with no O–O or metal–metal bond. A wider search can still find lower ones. A sputtered or ALD film isn't made so, and its structure may differ.", "known_errors": "An initial-state shift can have the wrong sign beside a defect: in our first 450 or so defects, r²SCAN's hole added 0.4 to 1.0 eV at a hydroxyl, and took 0.3 to 1.0 eV from a metal with trapped electrons, 0.2 ± 0.1 from a hydride's metal and 0.1 ± 0.2 from an O beside a vacancy. Beside a charged defect that was alone, with no free carriers, the shifts would be roughly 0.2 eV higher for each positive charge and lower for each negative one, which can be 100% of them, and that isn't added. The few drawn atoms leave the zero of the shifts with a hole unsure by about 0.04 eV, or 8% of a shift of 0.5 eV. In five defects' cells, a cutoff of 600 eV or four k-points moved r²SCAN's shifts by at most 0.01 eV, or 2% of their mean size. Between gases, such shifts were within about 5% of those of PySCF with all electrons, though each metal had only two or three gases. No larger cell was tried, and no second code has repeated a film.", "lab_check": "Against hydroxyls' measured O 1s shifts in eight crystalline hydroxides and oxyhydroxides, r²SCAN's were 14% (0.16 eV) off on average, mostly too small, which passes our bar of 25%. LAK's and HSE06's were 12% off. In amorphous InGaZnO₄, ZnGa₂O₄ and ZnAl₂O₄, seven separations of O 1s from a metal's line, less the same in that metal's own oxide, were 92% (0.23 eV) off in r²SCAN, which misses that bar, though the sources themselves scatter by 0.1 to 0.3 eV. The shifts of metal–metal bonds in GaSe and InSe had the right sign and were 33% too small, but are too few for a test. No shift at a vacancy or a hydride was checked.", "series": "XPS shifts: single H atoms in oxygen vacancies in amorphous InGaZnO₄ (cooled at 270 K/ps)", "cell": {"name": "cell 5, site 112", "atoms_with_no_defect": "In24 Ga24 Zn24 O96", "side_Å": 12.91, "film's_density_g/cm³": 5.75}, "charge": "−1", "hydrogen_is": "H on metal", "metals_about_the_vacant_site_in_the_perfect_film": "In2Ga2", "atoms_within_4_Å_of_the_defect_or_described_below,_by_their_numbers_in_this_cell,_xyz_in_Å": "the vacant site: -0.29 -0.57 0.30; H 167: 0.00 0.00 0.00; Ga 39: -0.30 0.81 -1.33; O 115: 0.15 -1.24 2.46; In 4: -2.41 -1.29 -0.44; Ga 34: 1.12 -2.33 1.18; O 84: -2.53 -0.19 1.27; O 117: 0.71 -2.64 -0.63; O 109: -1.63 -0.31 -2.05; O 78: -0.58 2.54 -0.75; O 74: 2.43 -0.98 0.78; In 13: -1.13 0.81 2.55; In 2: 2.26 0.79 1.77; O 79: 0.83 1.00 -2.71; O 159: 2.29 1.99 -0.13; O 81: 0.67 2.19 2.02; O 163: -2.23 -3.27 0.17; Ga 38: 0.81 3.21 0.36; Zn 66: 2.55 1.09 -1.93; Zn 49: -0.67 -3.99 -0.98; O 97: 0.21 -3.93 1.87; Zn 68: -1.70 -3.85 2.01; Ga 45: -0.60 -1.98 3.98; In 15: 2.30 -2.53 -2.04; Zn 59: -0.64 0.92 5.23", "about_this_form": ["In r²SCAN this form's highest filled level lies over the conduction edge or within 0.3 eV of it, so in a larger cell the band may take its electrons.", "Its H is bonded as at charge +1, and metals nearby trap the two further electrons. Except in Ga-rich films with no In, such forms nearly always lie over their site's form at +1 in HSE06, even with the Fermi level at the conduction edge.", "The film doesn't go back once this defect is undone, so its changes include a lasting rearrangement."], "atoms": [{"line": "O 1s of atom 97", "is": "the most changed O within 4 Å", "neighbours_(and_how_many_O_each_metal_has)": "Zn at 1.91 Å (4 O), Ga at 1.97 Å (5 O), In at 2.10 Å (5 O)", "from_the_defect_Å": 3.74, "in_the_perfect_film": "Ga at 1.88 Å (4 O), Zn at 1.98 Å (4 O), Ga at 2.11 Å (5 O), In at 2.34 Å (5 O)", "moved_from_there_Å": 1.2, "initial-state_shift_in_r²SCAN_eV": -0.5, "of_which_the_change_from_the_perfect_film_eV": -0.87, "shift_with_the_hole_eV": {"r²SCAN": -0.58, "LAK": -0.61, "HSE06": -0.6}}, {"line": "Ga 2p of atom 39", "is": "the nearest metal to an H on metal", "neighbours": "O at 1.79, 1.85 and 1.88 Å; H at 1.58 Å; nearest metal Zn at 2.93 Å", "from_the_defect_Å": 1.58, "in_the_perfect_film": "O at 1.77, 1.83, 1.85 and 1.92 Å; nearest metal In at 2.98 Å", "moved_from_there_Å": 0.24, "initial-state_shift_in_r²SCAN_eV": -0.68, "of_which_the_change_from_the_perfect_film_eV": -0.48, "shift_with_the_hole_eV": {"r²SCAN": -0.75, "LAK": -0.83, "HSE06": -0.81}}, {"line": "In 3d of atom 13", "is": "a metal with a share of the trapped electrons", "neighbours": "O at 2.15, 2.19, 2.33 and 2.42 Å; nearest metal Zn at 2.72 Å", "from_the_defect_Å": 2.77, "in_the_perfect_film": "O at 2.04, 2.12, 2.16, 2.20, 2.27 and 2.36 Å; nearest metal Ga at 3.11 Å", "moved_from_there_Å": 0.78, "s_electrons_gained_in_r²SCAN": 0.21, "initial-state_shift_in_r²SCAN_eV": 0.15, "of_which_the_change_from_the_perfect_film_eV": 0.38, "shift_with_the_hole_eV": {"r²SCAN": -0.56, "LAK": -0.56, "HSE06": -0.65}}, {"line": "Zn 2p of atom 59", "is": "a metal with a share of the trapped electrons", "neighbours": "O at 2.00, 2.01, 2.14 and 2.15 Å; nearest metal In at 2.72 Å", "from_the_defect_Å": 5.16, "in_the_perfect_film": "O at 1.99, 2.01, 2.02, 2.13 and 2.35 Å; nearest metal Ga at 2.77 Å", "moved_from_there_Å": 0.32, "s_electrons_gained_in_r²SCAN": 0.05, "initial-state_shift_in_r²SCAN_eV": 0.38, "of_which_the_change_from_the_perfect_film_eV": 0.35, "shift_with_the_hole_eV": {"r²SCAN": -0.31, "LAK": -0.38, "HSE06": -0.41}}], "other_atoms_within_4_Å": {"columns": "the atom (and its neighbours), its distance from the defect in Å, its initial-state shift in r²SCAN, and the change in that from the perfect film, in eV", "rows": ["O 115 (InGa2, was InGaZn) 2.31 -0.11 0.23", "In 4 (4 O, was 5 O) 2.36 0.43 0.24", "Ga 34 (5 O, was 4 O) 2.42 -0.22 -0.09", "O 84 (In2Zn) 2.46 -0.21 0.10", "O 117 (InGaZn) 2.48 -0.39 -0.11", "O 109 (InGa2) 2.64 -0.04 0.04", "O 78 (InGa2, was In2Ga2) 2.71 -0.48 -0.62", "O 74 (In2Ga) 2.74 -0.57 -0.53", "In 2 (5 O) 2.97 -0.08 -0.19", "O 79 (GaZn2) 3.01 -0.98 -0.51", "O 159 (InGaZn2) 3.03 -0.41 -0.35", "O 81 (In2GaZn) 3.06 0.51 -0.07", "O 163 (In2Zn2) 3.33 0.52 -0.09", "Ga 38 (5 O) 3.33 -0.20 -0.35", "Zn 66 (4 O) 3.38 -0.67 -0.18", "Zn 49 (4 O) 3.68 -0.01 -0.15", "Zn 68 (4 O) 3.95 0.27 -0.33", "Ga 45 (4 O, was 5 O) 3.95 0.14 0.20", "In 15 (6 O) 3.97 -0.12 0.07"]}, "initial-state_shifts_in_r²SCAN_of_the_cell's_95_O": {"mean_change_from_the_perfect_film_of_the_11_within_4_Å_eV": -0.25, "greatest_eV": {"here": 1.07, "at_the_same_sites_in_the_perfect_film": 0.98}, "number_over_+0.8_eV": {"here": 1, "at_the_same_sites_in_the_perfect_film": 1}}, "rough_addition_to_the_shifts_beside_the_defect_if_it_were_alone,_with_no_background_or_free_carriers,_as_a_point_charge_in_the_film's_calculated_static_permittivity_eV": -0.21, "mean_seconds_for_one_hole_on_16_vCPUs,_with_the_last_two_starting_from_r²SCAN's_orbitals": {"the start in PBEsol": 292, "r²SCAN": 479, "LAK": 570, "HSE06": 3039}, "run_times": ["r²SCAN ground state, with core levels and field gradients, in VASP, 2 runs (168 atoms): 610 to 711 s each on 16 vCPUs (Intel Xeon).", "single points with a core hole in r²SCAN, then LAK, then HSE06, in VASP, 4 runs (168 atoms): 3,877 to 5,248 s each on 16 vCPUs (AMD EPYC, Intel Xeon).", "LAK ground state, with core levels and field gradients, in VASP (168 atoms): 596 s on 16 vCPUs (AMD EPYC).", "HSE06 ground state, with core levels and field gradients, in VASP (168 atoms): 4,064 s on 16 vCPUs (AMD EPYC)."]}